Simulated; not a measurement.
{"film": "amorphous In–Ga oxide (In:Ga = 3:1)", "defect": "one N in place of an O", "series": "N atoms in place of O in amorphous In–Ga oxide (In:Ga = 3:1), from site to site", "method": "Plane-wave PAW DFT in our DFT code, at the one k-point (¼, ¼, ¼) and at the film's own fixed lattice. r²SCAN found the structures, with the middle of a smooth cutoff at 330 eV in the searches and then at 540 eV. HSE06, DD-PBE0 and HISS are single points at those structures, at 510 eV. DD-PBE0 has 1/ε∞ = 0.255 of exact exchange, by the film's calculated ε∞, and HISS is a double range-separated hybrid. An even number of electrons was relaxed without spin, and then tested for a lower magnetic state in r²SCAN, but not in the hybrids. \"HSE06, relaxed\" is no single point, but has each structure converged again in HSE06. At each charge DFT relaxed starting structures about the site. Where a first round of those gave a form of the wanted sort, with an even number of electrons, a learned potential proposed more. The lowest form of that sort was taken, which needn't be the lowest in the cell. Where hops were searched, it then settled, step by step, into any lower minimum that it reaches with its charge kept, either over less than 0.2 eV or, if that minimum is no hop away, by a way no higher than its lowest hop. The film wasn't annealed about it. At −1 it's the ion N³⁻ at the chosen O's site, or within 2.5 Å of it. At 0 that N has one hole, and at +1 it's bonded to a neighbouring O, wherever the two then lie. A lone N with two holes, or one that is bonded to several O, wasn't searched. A single hole counts as trapped if two atoms have at least 0.45 of its spin in r²SCAN, by Hirshfeld's moments. r²SCAN tends to spread a hole, and to distort the film too little about it. It may find none where a hybrid would, and the hybrids' single points may bind one too weakly. That, or a missed form, would make the correlation energy U too low. A formation energy has the Fermi level at the same method's conduction edge, counts N from ½N₂ and O from ½O₂ at rest, and has Kumagai and Oba's correction for a charge's images. A level (q/q′) is the Fermi level at which those charges' lowest forms tie. Unless they say otherwise, levels are counted from the same method's conduction edge in the perfect cell, with its atoms at rest, so a positive one is in the band. The valence edge is that cell's highest filled level, and a level under it means that the holes would rather be in the band. Two charges' forms may lie at different places, and what is calculated from both then includes the energy of that move. The edges are from a 2×2×2 mesh through Γ. Electrons that spread over more than a quarter of the atoms are the band's, and give no value. Atoms' charges and spins, lengths and harmonic wavenumbers are r²SCAN's, the last with all but the defect's own atoms held. A free energy adds the ideal gases, those atoms' modes and an O₂'s spin states, less the chosen O's three modes for each O of the film that those atoms include or replace, and no other change in the film's vibrations or edges. To see whether the glass itself had relaxed, each of r²SCAN's forms was undone and relaxed, which can miss a gain. A form one hop away wasn't, and may include one. It's the end of a hop that was recorded, and others may end lower. In, Ga and Zn count as bonded to O, F or N within 2.65, 2.35 and 2.5 Å, and to Cl within 0.35 more. Two anions are bonded within 2.1 Å, or 2.3 with Cl. A metal's count of O leaves out an added O₂. Its bond to O is broken or made if it passes that length by 0.15 Å on both sides. Coordinates are in Å from the middle of the defect's anions, or from the O that has most of a lone hole, as are a form's distances to the chosen site and to other forms. The film's change leaves out any atom that is added or taken out, with its bonds.", "film's_making": "The film is modelled by 8 cubic, periodic and stoichiometric cells of 180 atoms, with no surface and no hydrogen of their own. A learned potential cooled each from a melt, at 10 K/ps from 1,900 to 700 K, at no pressure. r²SCAN relaxed the cells to zero pressure, though a cube keeps a shear stress of about 1 GPa, and aged them: it put a vacancy (neutral, and +2) or a proton at each O, or a hydride beside each metal atom, relaxed, undid that and relaxed again, and kept any form that was over 0.04 eV lower with no O–O or metal–metal bond. A wider search can still find lower ones. A sputtered or ALD film isn't made so, and its structure may differ.", "known_errors": "At 30 sites of ten such defects in three compositions, r²SCAN's search was repeated with up to twice the starts and other random shakes. Of their 55 forms, 51 kept their energy within 0.05 eV. The other four differed by 0.3 to 0.5 eV (20 to 35% of r²SCAN's mean gap), two each way, so a search can miss a lower form. In cells four times as large, relaxed again in r²SCAN at the lower cutoff and with no new search, 55 formation energies moved by 0.13 eV, and 39 levels by 0.12 (root mean squares; both about 9% of that gap). Those of charged added O, of two holes and of two trapped electrons moved by up to 0.5. At the same structures, 16 r²SCAN levels differed in VASP by 0.04 eV, and 47 formation energies by 0.08 (root mean squares; 3 and 6% of that gap). From each method's conduction edge, 27 two-electron levels of added O, and of N, F or Cl in an O's place, lay on average 0.60 eV higher in r²SCAN than in the RPA with G₀W₀'s edge, and 0.42 higher in HSE06 (20 and 14% of G₀W₀'s gap). DD-PBE0's and HISS's differed from the RPA's by 2 and 4% of it (root mean squares).", "lab_check": "No energy or level of this defect in an amorphous film was compared with a measurement, so those and their trends with composition are unchecked. In crystals, the enthalpies of making Zn₃N₂, GaN and InN from their metals' oxides and N₂, with O₂ given off, were compared with measured ones, at 298 K and with r²SCAN's harmonic modes. HSE06's were 8% too low (0.39 eV for each N; a root mean square), which misses our bar of 0.2 eV, DD-PBE0's 8%, r²SCAN's 6% and HISS's 3%. HSE06's changes between metals were off by 22% of the measured changes, within our bar of 50%. In crystalline ZnO, the (0/−1) level's depth under the conduction edge was compared with a measured optical threshold. HSE06's was 45% too shallow (0.95 eV), which misses our bar of 0.3 eV, r²SCAN's 72%, DD-PBE0's 30% and HISS's 27%, though a threshold can overstate a level's depth. There HSE06 puts most of the neutral form's hole on N, as is observed. The level's change between oxides is unchecked. HSE06's gap of amorphous InGaZnO₄ is 21% under measured ones, and DD-PBE0's and HISS's are 8 to 9% over.", "cell": {"atoms": "In54 Ga18 O108", "side_Å": 13.27, "film's_density_g/cm³": 6.51}, "site": "cell 1, site 148 (InGa2), an O that was chosen at random, apart from its cell's others", "that_O_in_the_perfect_film": {"its_metals_(and_how_many_O_each_has)": "Ga at 1.93 Å (5 O), Ga at 1.93 Å (5 O), In at 2.13 Å (5 O)", "Bader_charge_e": -1.32, "electron's_potential_energy_over_the_mean_at_O_eV": 0.23, "atoms_within_3.5_Å_of_it_xyz": "O 0.00 0.00 0.00; Ga 1.82 -0.05 0.63; Ga -0.30 -0.12 -1.90; In -0.70 1.15 1.66; O 1.47 1.33 1.90; O 2.05 -1.88 0.05; O 0.38 1.54 -2.47; O -1.37 -1.76 -1.98; O 2.85 0.87 -0.62; O -2.27 2.11 0.57; O 1.07 -1.12 -2.75; O -2.23 0.64 -2.33; O 0.50 -1.89 2.68; In -3.10 -0.99 -1.06; O -3.31 -0.32 0.91; Ga 1.99 2.20 -1.80; In 0.53 -3.30 1.01"}, "cell's_gap_eV": {"r²SCAN": 1.26, "HSE06": 2.26, "DD-PBE0": 3.0, "HISS": 3.22, "HSE06, relaxed": 2.33}, "calculated_static_permittivity_in_the_correction": 15.0, "charges": [{"charge": "+1", "starting_structures": "33", "it_is": "N bonded to an O", "bonds": ["O–N at 1.551 Å"], "its_anions": [{"atom": "O", "its_metals_(and_how_many_O_each_has)": "Ga at 1.95 Å (5 O), Ga at 2.16 Å (4 O)", "Bader_charge_e": -0.9}, {"atom": "N", "its_metals_(and_how_many_O_each_has)": "Ga at 1.94 Å (4 O), Ga at 1.99 Å (4 O), In at 2.22 Å (4 O)", "Bader_charge_e": -0.93}], "from_the_chosen_site_Å": 1.19, "film's_change": {"furthest_move": "O by 1.32 Å", "move_over_0.5_Å": "1 O", "bonds_broken": "1 In–O"}, "atoms_within_3.5_Å_xyz": "O 0.09 0.60 -0.49; N -0.09 -0.60 0.49; Ga -0.70 -1.28 -1.22; Ga 1.70 -0.93 1.32; Ga 1.85 1.29 -0.93; In -0.89 0.28 2.36; O 2.86 0.03 0.20; O -2.37 -0.38 -1.64; O 0.75 -1.95 -2.11; O 1.33 0.46 2.66; O -2.54 1.18 1.31; In -2.83 1.48 -0.69; O 1.76 -2.80 0.67; O 2.14 2.65 0.35", "its_own_atoms'_wavenumbers_cm⁻¹": [768, 646, 536, 416, 279, 225], "highest_filled_Kohn–Sham_level,_where_it's_over_the_valence_edge_and_lies_at_the_defect,_from_the_conduction_edge_eV": {"r²SCAN": -1.08, "HSE06": -1.99, "DD-PBE0": -2.72, "HISS": -2.88, "HSE06, relaxed": -1.92}, "formation_energy_eV": {"r²SCAN": 4.41, "HSE06": 4.59, "DD-PBE0": 4.93, "HISS": 5.36, "HSE06, relaxed": 4.64}, "of_which_the_images'_correction_in_r²SCAN_eV": 0.09, "to_add_for_a_free_energy_eV": {"against": "1 bar of N₂ and 0.2 bar of O₂", "100 °C": -0.06}}, {"charge": "0", "starting_structures": "8, of which 1 shared their charge with a band, or had no bond to hold it and 5 trapped their charge on other atoms", "its_anions": [{"atom": "N", "its_metals_(and_how_many_O_each_has)": "Ga at 1.97 Å (4 O), Ga at 1.98 Å (4 O), In at 2.15 Å (4 O)", "Bader_charge_e": -1.15, "spin": 0.81}], "atoms_with_at_least_0.1_of_the_hole's_spin": [{"atom": "N", "its_metals_(and_how_many_O_each_has)": "Ga at 1.97 Å (4 O), Ga at 1.98 Å (4 O), In at 2.15 Å (4 O)", "Bader_charge_e": -1.15, "spin": 0.81, "is_the_defect's_own_atom": true}], "from_the_chosen_site_Å": 0.06, "film's_change": {"furthest_move": "O by 0.11 Å"}, "atoms_within_3.5_Å_xyz": "N 0.00 0.00 0.00; Ga 1.86 -0.09 0.66; Ga -0.33 -0.19 -1.94; In -0.71 1.11 1.70; O 1.52 1.31 1.96; O 2.04 -1.95 0.04; O 0.36 1.49 -2.43; O -1.40 -1.82 -1.99; O 2.87 0.84 -0.60; O -2.30 2.08 0.59; O 1.03 -1.19 -2.79; O -2.26 0.58 -2.35; O 0.46 -1.94 2.67; Ga 1.98 2.15 -1.79; In -3.13 -1.03 -1.07; O -3.34 -0.37 0.90", "formation_energy_eV": {"r²SCAN": 4.46, "HSE06": 4.51, "DD-PBE0": 4.52, "HISS": 4.59, "HSE06, relaxed": 4.52}}, {"charge": "−1", "starting_structures": "34", "it_is": "a nitride ion", "its_anions": [{"atom": "N", "its_metals_(and_how_many_O_each_has)": "Ga at 1.96 Å (4 O), Ga at 1.96 Å (4 O), In at 2.15 Å (3 O), In at 2.22 Å (4 O)", "Bader_charge_e": -1.56}], "from_the_chosen_site_Å": 0.49, "film's_change": {"furthest_move": "In by 1.22 Å", "move_over_0.5_Å": "2 In and 6 O", "bonds_broken": "7 In–O and 1 Ga–O", "bonds_made": "3 In–O and 1 Ga–O"}, "atoms_within_3.5_Å_xyz": "N 0.00 0.00 0.00; Ga 1.87 0.48 0.34; Ga -0.45 0.21 -1.89; In -0.12 -2.11 0.40; In -0.79 1.44 1.49; O 1.39 1.89 1.57; O -1.57 -1.43 -2.06; O 2.73 -1.01 -0.68; O 0.37 1.89 -2.35; O 0.21 -1.72 2.52; O 0.81 -0.66 -3.03; O 2.78 -0.43 1.88; O -2.37 2.42 0.37; O 2.98 1.59 -0.80", "its_own_atoms'_wavenumbers_cm⁻¹": [618, 563, 503], "formation_energy_eV": {"r²SCAN": 4.04, "HSE06": 3.87, "DD-PBE0": 3.57, "HISS": 3.75, "HSE06, relaxed": 3.84}, "of_which_the_images'_correction_in_r²SCAN_eV": 0.04, "to_add_for_a_free_energy_eV": {"against": "1 bar of N₂ and 0.2 bar of O₂"}}], "between_the_charges'_forms_in_r²SCAN_Å": {"+1 and 0": 1.1, "+1 and −1": 1.6, "0 and −1": 0.5}, "levels_from_the_conduction_edge_eV": {"(+1/−1)": {"r²SCAN": -0.19, "HSE06": -0.36, "DD-PBE0": -0.68, "HISS": -0.8, "HSE06, relaxed": -0.4}, "(+1/0)": {"r²SCAN": 0.04, "HSE06": -0.08, "DD-PBE0": -0.42, "HISS": -0.77, "HSE06, relaxed": -0.13}, "(0/−1)": {"r²SCAN": -0.42, "HSE06": -0.64, "DD-PBE0": -0.95, "HISS": -0.84, "HSE06, relaxed": -0.68}}, "those_levels_over_the_valence_edge_eV": {"(+1/−1)": {"r²SCAN": 1.07, "HSE06": 1.9, "DD-PBE0": 2.32, "HISS": 2.42, "HSE06, relaxed": 1.93}, "(+1/0)": {"r²SCAN": 1.3, "HSE06": 2.18, "DD-PBE0": 2.59, "HISS": 2.46, "HSE06, relaxed": 2.21}, "(0/−1)": {"r²SCAN": 0.84, "HSE06": 1.62, "DD-PBE0": 2.05, "HISS": 2.38, "HSE06, relaxed": 1.65}}, "correlation_energy_U,_the_second_electron's_level_less_the_first's_eV": {"r²SCAN": -0.46, "HSE06": -0.56, "DD-PBE0": -0.53, "HISS": -0.08, "HSE06, relaxed": -0.55}, "stablest_of_these_charges_at_the_conduction_edge,_before_any_hop": {"r²SCAN": "−1", "HSE06": "−1", "DD-PBE0": "−1", "HISS": "−1", "HSE06, relaxed": "−1"}, "those_methods_agree_on_it": true, "formation_energy_of_this_site's_bare_vacancy,_before_any_settling_elsewhere,_by_charge_eV": {"+2": {"r²SCAN": 2.05, "HSE06": 2.0, "DD-PBE0": 2.65, "HISS": 2.89, "HSE06, relaxed": 2.11}, "0": {"r²SCAN": 3.27, "HSE06": 3.1, "DD-PBE0": 3.12, "HISS": 3.57, "HSE06, relaxed": 3.09}}, "energy_of_filling_it_from_½N₂,_with_electrons_at_the_conduction_edge_eV": {"from charge 0 to −1": {"r²SCAN": 0.77, "HSE06": 0.77, "DD-PBE0": 0.45, "HISS": 0.18, "HSE06, relaxed": 0.75}, "from charge +2 to −1": {"r²SCAN": 1.98, "HSE06": 1.87, "DD-PBE0": 0.92, "HISS": 0.86, "HSE06, relaxed": 1.73}}, "repeats": [{"method": "Exact exchange with RPA correlation in our DFT code, on r²SCAN's orbitals, with a screening cutoff of 200 eV and at the same k-point and structures. The program warns of so coarse a mesh, but in one InGaZnO₄ cell a 2×2×2 one moved a level and two barriers of vacancies or H by under 0.01 eV (about 1% of a barrier). The gap and the edge are G₀W₀'s, on r²SCAN, with a 2×2×2 mesh and a screening cutoff of 100 eV, and the images' correction is r²SCAN's.", "cell's_gap_eV": 2.53, "level_(+1/−1)_from_the_conduction_edge_eV": -0.71}], "note_on_the_runs": "A run of rough relaxations has up to four, with the time of all and the steps of the longest.", "run_times": ["rough r²SCAN relaxations of a search, in our DFT code, 36 runs (180 atoms): 91 to 3,737 s each on 4 vCPUs (AMD EPYC, Intel Xeon).", "relaxations with a learned potential, and not DFT, 2 runs (180 atoms): 7 to 8 s each on one shared H100.", "r²SCAN relaxation and single point, in our DFT code, 4 runs (180 atoms): 238 to 522 s each on 8 vCPUs (AMD EPYC, Intel Xeon).", "single points in HSE06, DD-PBE0, HISS, with the search for lower states, in our DFT code, 3 runs (180 atoms): 56 to 99 s each on one H100.", "HSE06 relaxation and single point, in our DFT code, 3 runs (180 atoms): 29 to 64 s each on one H100.", "r²SCAN force constants by finite differences, in our DFT code, 3 runs (180 atoms): 191 to 475 s each on 8 vCPUs (AMD EPYC).", "the molecule N₂ in each method, with its modes, in our DFT code (2 atoms): 208 s on 8 vCPUs (AMD EPYC 9755).", "the molecule O₂ in each method, in our DFT code (2 atoms): 43 s on one H200.", "single point with r²SCAN, then GW, in our DFT code (180 atoms): 39 s on one H200.", "single point with r²SCAN, then the RPA, in our DFT code, 2 runs (180 atoms): 339 to 353 s each on one H100.", "rough r²SCAN relaxations of a search, in our DFT code (180 atoms): 10 s on one H200.", "r²SCAN relaxation and single point, in our DFT code (180 atoms): 19 s on one H200.", "single points in HSE06, DD-PBE0, HISS, with the search for lower states, in our DFT code (180 atoms): 48 s on one H200.", "HSE06 relaxation and single point, in our DFT code (180 atoms): 31 s on one H200.", "single points in r²SCAN, HSE06, DD-PBE0, HISS, with the search for lower states, in our DFT code (180 atoms): 139 s on one H200.", "single points in HSE06, with the search for lower states, in our DFT code (180 atoms): 42 s on one H200."]}